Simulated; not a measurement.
{"formula": "TiBr2", "space_group": "P-3m1", "property": "infrared spectrum", "method": {"name": "r²SCAN+U+rVV10 (U = 1.4 eV on Ti), from the harmonic vibrations at Γ and the Born charges, with those charges from Berry phases, and with the electronic permittivity in HSE06", "program": "dft", "known_error": "In our tests of r²SCAN on 200 measured infrared and Raman lines of 41 crystals, half of the frequencies were within 1.6% and nine in ten within 7%, soft ones worst, but no intensity was compared with a measurement; none of those tests was on a magnet."}, "notes": ["By symmetry, the optical modes are A1g + Eg, seen in Raman spectra alone; and A2u + Eu, seen in infrared spectra alone.", "Only a few kinds of bond are examined in naming a mode's motion, so it may also stretch others.", "The magnetic order has less symmetry than the atoms, and the modes are averaged over its domains, so any splitting that it causes is left out.", "The lines are at their harmonic, transverse frequencies. Stability away from Γ wasn't calculated. Intensities are areas, averaged over directions and for a mole of the formula as it's written. A relative one has the largest as 100, and is null where symmetry forbids the line. Brackets give the direction of the field that is absorbed. Only the main shares of the kinetic energy are given.", "The remaining notes are on the crystal's structure and ground state.", "In our tests on five chlorides and bromides, the gap in r²SCAN with a U was up to 1.5 eV too narrow.", "r²SCAN+U+rVV10 can choose the wrong magnetic order, or give one to a crystal that really has none."], "caution": "Some of these results are doubtful; see the notes after them.", "structure": {"cell": {"a": 3.894, "c": 6.214}, "sites": [["Ti", "1a", 0, 0, 0], ["Br", "2d", "1/3", "2/3", 0.2443]], "relaxed_in": "r²SCAN+U+rVV10 (U = 1.4 eV on Ti)", "starting_structure": "a calculated one from the Materials Project"}, "values": {"infrared_active_lines": 2, "strongest_line_cm-1": 221, "its_intensity_km_per_mol": 226, "total_intensity_km_per_mol": 269, "highest_polar_longitudinal_frequency_cm-1": 257, "lines": [{"frequency_cm-1": 116, "symmetry": "Eg", "relative_intensity": null, "raman_active": true, "kinetic_energy": "Br 100%"}, {"frequency_cm-1": 149, "symmetry": "A1g", "relative_intensity": null, "raman_active": true, "kinetic_energy": "Br 100%"}, {"frequency_cm-1": 221, "symmetry": "Eu (⊥ c)", "relative_intensity": 100, "raman_active": false, "kinetic_energy": "Ti 77%, Br 23%", "motion": "stretches Ti–Br"}, {"frequency_cm-1": 236, "symmetry": "A2u (∥ c)", "relative_intensity": 19, "raman_active": false, "kinetic_energy": "Ti 77%, Br 23%", "motion": "stretches Ti–Br"}]}, "ground_state": {"method": "r²SCAN+U+rVV10", "program": "dft", "energy_above_hull_meV_per_atom": 0, "magnetic_order": "antiferromagnetic"}, "notes_on_the_results": {"notes": ["Those differ slightly, which adds to the error of any difference between the runs, and can by itself fail a check.", "The field's k-mesh was a little too coarse. So HSE06's response is corrected by half of the change that PBEsol+U shows from that mesh to a converged one, since HSE06's electronic permittivity changed by about that share in our tests. Uncorrected, the mean electronic permittivity is 3.77. In our tests HSE06's electronic permittivity was 5% below the measured one in MnO, and 7 to 25% below PBEsol+U's in four oxides.", "The Born charges, as means over directions and each element's atoms, are 1.81 for Ti and −0.90 for Br. A line's dipole needn't follow from the mean Born charges, since their principal values run from 1.28 to 2.07 for Ti.", "The remaining notes are on the crystal's structure and ground state.", "The lowest calculated mixture of competing phases rests on the fitted energy of Ti, with which that metal's compounds are usually off by 0.1 eV for each of its atoms, and seldom by over 0.3. Alloys and other metal-rich compounds of Ti are left out in r²SCAN+U+rVV10, and one of them might lower the mixture.", "In its magnetic order, a distortion strains the crystal by up to 0.4%, which is averaged out in the structure that is given."]}, "run_times": {"this_property": ["r²SCAN+U+rVV10 finite-difference Γ-point phonons with their ground state (6 atoms, 96 k-points, spin-polarised): 51 s on 16 vCPUs (Intel Xeon).", "r²SCAN+U+rVV10 single point with Berry-phase polarisation, 7 runs (6 atoms, 320 k-points, spin-polarised): 8 to 32 s each on 16 vCPUs, summing to 98 s.", "HSE06 single point (6 atoms, 24 k-points, spin-polarised): 34 s on 16 vCPUs (AMD EPYC).", "HSE06 DFPT permittivity and Born charges with their ground state (6 atoms, 24 k-points, spin-polarised): 11 min on 16 vCPUs (Intel Xeon).", "PBEsol+U single point, 5 runs (6 atoms, spin-polarised): from 3 s (36 k-points, light settings) to 10 s (60 k-points) on 4 vCPUs (AMD EPYC), summing to 34 s.", "PBEsol+U search for the lowest filling of the orbitals, 2 runs (6 atoms, 16 k-points, spin-polarised, light settings): 3 to 10 s each on 4 vCPUs (AMD EPYC).", "PBEsol+U single point with band energies (6 atoms, 240 k-points, bands at 126 k-points, spin-polarised): 8 s on 16 vCPUs (Intel Xeon).", "PBEsol+U single point with band energies, 2 runs (6 atoms, 240 k-points, spin-polarised): 9 s (bands at 32 k-points) and 9 s (bands at 34 k-points) on 4 vCPUs (AMD EPYC).", "PBEsol+U DFPT permittivity and Born charges with their ground state (6 atoms, 24 k-points, spin-polarised): 24 s on 4 vCPUs (AMD EPYC).", "PBEsol+U DFPT permittivity and Born charges with their ground state (6 atoms, 60 k-points, further k-points of its own for the field's response, spin-polarised): 11 s on 16 vCPUs (AMD EPYC).", "Together these used 4.1 vCPU-hours."]}}